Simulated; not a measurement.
{"formula": "Sr2Ni2Ge", "space_group": "C2/c", "property": "electric field gradients and quadrupole couplings", "method": {"name": "r²SCAN", "program": "our DFT code", "known_error": "In our tests on 74 crystals, 83 quadrupole couplings of various elements lay typically 10% from the measured ones, and within 25% four times in five, though small ones can be far off."}, "notes": ["The gradients are for atoms at rest. Vzz is the tensor's principal value of largest size. A coupling is the size of eQVzz/h, for the isotope's tabulated quadrupole moment Q (Stone, IAEA, INDC(NDS)-0833, 2021).", "The gradient at Ni is less sure than the known error says. In our repeats of gradients over 0.3 × 10²¹ V/m² that passed our other checks, our DFT code's and VASP's sizes differed by over a quarter at 17 of 48 sites of Ni and 12 of 44 of Ir, against 4% of all others."], "caution": "Some of these results are doubtful; see the notes after them.", "values": {"sites": {"Sr": {"Vzz_1e21_V_per_m2": 7.04, "asymmetry": 0.89, "isotope": "87Sr", "quadrupole_coupling_size_MHz": 51.9, "highest_NQR_line_MHz": 8.07}, "Ni": {"Vzz_1e21_V_per_m2": 3.39, "asymmetry": 0.34, "isotope": "61Ni", "quadrupole_coupling_size_MHz": 13.3, "highest_NQR_line_MHz": 6.76}, "Ge": {"Vzz_1e21_V_per_m2": -5.05, "asymmetry": 0.32, "Vzz_axis": "towards a neighbouring Ni", "isotope": "73Ge", "quadrupole_coupling_size_MHz": 24.0, "highest_NQR_line_MHz": 3.96}}}, "structure": {"cell": {"a": 9.714, "b": 5.815, "c": 7.917, "beta": 101.34}, "sites": [["Sr", "8f", 0.1552, 0.1158, 0.1542], ["Ni", "8f", 0.1102, 0.3833, 0.5038], ["Ge", "4e", 0, 0.5972, 0.25]], "relaxed_in": "r²SCAN", "starting_structure": "a calculated one from the Alexandria database"}, "ground_state": {"method": "r²SCAN", "program": "our DFT code", "energy_above_hull_meV_per_atom": 125, "magnetic_order": "none"}, "notes_on_the_results": {"notes": ["By Löwdin's projections, Ge's p orbital along the axis of Vzz holds 1.10 electrons, and the two across it 1.07 each on average. These counts move charge from anions to cations, so they compare only between sites with like neighbours, and to about 0.03 electron. In our tests an imbalance of under 0.2 electron followed the gradient poorly.", "At Sr and Ni, a coarser mesh of k-points may change the gradient by up to a quarter, or by 0.04 × 10²¹ V/m² where it is small.", "Where the asymmetry is near 1, Vzz's sign and axis say little.", "The remaining notes are on the crystal's structure and ground state.", "Another structure of this formula, one from Alexandria in space group R-3m, lies 54 meV per atom below the crystal."]}, "run_times": {"this_property": ["Our DFT code, r²SCAN single point with electric field gradients, 2 runs (10 atoms): 32 s (847 k-points) and 73 s (1,920 k-points) on 16 vCPUs (Intel Xeon).", "Our DFT code, r²SCAN single point (10 atoms, 405 k-points): 25 s on 16 vCPUs (Intel Xeon).", "Together these used 35 vCPU-minutes."]}}